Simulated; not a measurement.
{"series": "the O 1s line of O that is bonded to one Ga, one In and one Si at an interface, from that of the amorphous InGaZnO₄ there, by the stack", "what_changes": "the stack, and the atom's own place and strain", "about": "These values are gathered from the members' own records, and the series may have further members that aren't given here. A pair of members is compared in the methods that have both. The methods disagree on it if two put it in opposite orders, each by more than any stated margin, and it's otherwise too close to tell if one is within that margin. Signs are counted likewise. A percentage is null where the mean size is within the margin. Agreement between methods doesn't show that they're right.", "quantities": [{"quantity": "its shift, in eV", "methods_and_checks": ["XPS binding energies by ΔSCF in VASP 6.6.1, with plane waves to 420 eV and PAW potentials, in the screened hybrid HSE06, the meta-GGA r²SCAN and the GGA PBEsol, each self-consistent. A binding energy is the total energy with one core electron taken from one atom, less the ground state's, with the atoms held. The valence electrons relax about the hole. The hole is spherical and has no spin, and the other core electrons are frozen, so there are no multiplets, spin–orbit splittings, satellites or widths. The structures were relaxed beforehand in our DFT code's HSE06. The runs have the one k-point (¼, ¼, ¼). The electron leaves the cell, and the hole's periodic images are removed by this study's own solution of Komsa and Pasquarello's model, with the layers' calculated optical permittivities. That leaves a lone hole at its nearest interface, with the thick layer on each side going on for ever, and with any layer of under 8.5 Å between them as it is. No layer has free carriers. Each binding energy is calculated as a difference from the same line in a gas, and put on an absolute scale by the measured O 1s at 539.9 eV in H₂O (as given in Huang, J. Chem. Theory Comput., 20, 7990, 2024). A shift uses no measured value. The valence edge of amorphous InGaZnO₄ is its bulk's, at the layer's middle in the clean stack, in each functional's own bands, and a crystal's includes spin–orbit coupling. Its distance from this cell's last filled level is our DFT code's, with r²SCAN's for PBEsol. A measurement from the Fermi level is higher by that level's height over the edge. Against measurements, this study's HSE06 values (r²SCAN's at metals) were off on average by 0.32 eV (28.4%) in 55 shifts of atoms at interfaces or defects (with the right sign in 50 of the 51 of 0.3 eV or more), 0.33 eV (12.1%) in 16 shifts between layers (with the right sign in 16 of the 16 of 0.3 eV or more) and 0.42 eV (42% of a typical shift of 1 eV) in 38 lines counted from another element's or from a metal's Fermi level. Our marks are 25% with nine right signs in ten for each of the first two groups, and 0.5 eV for the third. By those, the first misses. Without GeO₂'s values, whose miss led us to change Ge's PAW file, the first group was 0.29 eV (26.6%) off, and the first misses. 49 more measured values have no calculated one. A measured peak's assignment to a bonding is itself often inferred, and some were measured on another shell, as Ga's and Ge's 3d. Of the shifts in the first two groups, O's 12 were 0.50 eV (32.1%) off. As a test of the frozen core, HSE06's shifts between gas molecules were set against all-electron ΔSCF in PySCF: O 1s was, on average over 15 shifts, 0.02 eV (1%) off. Each value is one atom's, in one small model, and atoms of one bonding differ by a few tenths of an eV in a glass. The core is frozen but for the hole."], "members": [{"member": "O103 in a stack of amorphous SiO₂ on amorphous InGaZnO₄, at interface 2", "HSE06": 1.46, "r²SCAN": 1.44, "PBEsol": 1.3}, {"member": "O176 in a stack of amorphous SiO₂ on amorphous InGaZnO₄, 0.8 Å into the amorphous InGaZnO₄ from interface 1", "HSE06": 0.61, "r²SCAN": 0.61, "PBEsol": 0.52}], "agreement": {"margin": 0.1, "all methods": {"on_each_member's_sign": {"agree": 2, "disagree": 0}, "on_each_pair's_order": {"agree": 1, "disagree": 0}}, "r²SCAN against HSE06": {"on_each_member's_sign": {"agree": 2, "disagree": 0}, "on_each_pair's_order": {"agree": 1, "disagree": 0}, "mean_difference": -0.01, "mean_absolute_difference_as_percent_of_the_mean_size": 1.0, "mean_absolute_difference_in_changes_between_members_as_percent_of_their_mean_size": 2.4}, "PBEsol against HSE06": {"on_each_member's_sign": {"agree": 2, "disagree": 0}, "on_each_pair's_order": {"agree": 1, "disagree": 0}, "mean_difference": -0.125, "mean_absolute_difference_as_percent_of_the_mean_size": 12.1, "mean_absolute_difference_in_changes_between_members_as_percent_of_their_mean_size": 8.2}}}]}